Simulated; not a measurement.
{"formula": "Mg4Pt15Sn", "space_group": "P4/mmm", "property": "relaxed structure and formation energy", "method": {"name": "r²SCAN", "program": "our DFT code", "known_error": "On alloys and other crystals with few anions or none in our tests, it missed measured formation enthalpies by 0.05 eV per atom and volumes by 1.5% on average. Its competing phases and elements may have used any of our builds. Put on one zero, their energies agreed within 0.13 meV per atom in nine of ten, but about one magnetic run in fifty ended in another state."}, "notes": ["A learned potential took the relaxation's first steps, and DFT finished it. No distortion of lower symmetry was looked for, except any that an order of spins or orbitals brings, so the crystal may be unstable against one.", "The values with spin–orbit coupling rest on a further run, with no atom moved. All the others leave it out. In our tests on six compounds, our DFT code and VASP differed by 0.01 eV per atom on average in the coupling's effect on the formation energy.", "The hull is built from a list of measured and predicted phases of these elements, in the same method. Most of those were relaxed by a learned potential and then loosely by DFT, which in a few left the potential's cell as it was.", "In our tests the cohesive energies of 22 transition metals missed by 0.4 eV per atom on average, and a compound carries its elements' errors in proportion.", "The states at the Fermi level are averaged over about 0.1 eV.", "A label such as Mg1 counts that element's sites, in the structure's order.", "The formation energy is relative to hcp Mg, fcc Pt and grey Sn.", "Our list of phases has no other structure of this formula, so none was compared.", "r²SCAN puts grey tin, the reference for Sn, about 0.1 eV per atom too far below white tin, the metal (against the real difference in Mehl et al., arXiv:2010.07168). So a metal's formation energy can be about 0.1 eV too high for each Sn atom, as our fit to measured intermetallics also finds, with a wide scatter. That changes its energy above the hull only where elemental Sn is a competing phase."], "values": {"formation_energy_eV_per_atom": -0.58, "energy_above_hull_meV_per_atom": 2, "cohesive_energy_eV_per_atom": 5.35, "band_gap_eV": 0.0, "states_at_fermi_level_per_eV_per_atom": 0.82, "unenhanced_sommerfeld_coefficient_mJ_per_K2_per_mol_of_atoms": 1.94, "density_g_per_cm3": 16.96, "volume_Å3_per_atom": 15.38, "magnetic_order": "none", "formation_energy_with_spin_orbit_eV_per_atom": -0.547, "band_gap_with_spin_orbit_eV": 0.0, "states_at_fermi_level_with_spin_orbit_per_eV_per_atom": 0.87, "dimensions_of_bonding": 3, "is_polar": false, "nearest_neighbours_Å": {"Mg–Pt": 2.77, "Pt–Pt": 2.77, "Pt–Sn": 2.79}, "neighbours": {"Mg1 and Mg2": "12 Pt at 2.77 to 2.79 Å [cuboctahedron]", "Pt1": "4 Sn at 2.79 Å and 8 Pt at 2.86 Å [cuboctahedron]", "Pt2, Pt3, Pt4 and Pt6": "8 Pt at 2.77 to 2.79 Å and 4 Mg at 2.77 to 2.79 Å [cuboctahedron]", "Pt5": "8 Pt (2 at 2.77, 4 at 2.79 and 2 at 2.86 Å), 2 Mg at 2.78 Å and 2 Sn at 2.86 Å [cuboctahedron]", "Sn": "12 Pt (4 at 2.79 and 8 at 2.86 Å) [cuboctahedron]"}, "shortest_distances_of_other_pairs_Å": {"Mg–Mg": 3.9, "Sn–Sn": 3.95}, "lowest_mixture_of_other_formulas": [{"formula": "MgPt3", "space_group": "Pm-3m", "share_of_atoms": 0.6, "formation_energy_eV_per_atom": -0.625, "structure_is_from": "the Materials Project"}, {"formula": "MgPt6Sn", "space_group": "P4/mmm", "share_of_atoms": 0.4, "formation_energy_eV_per_atom": -0.516, "structure_is_from": "OQMD"}], "energy_above_that_mixture_meV_per_atom": 2}, "structure": {"cell": {"a": 3.945, "c": 19.762}, "sites": [["Mg", "2g", 0, 0, 0.2037], ["Mg", "2g", 0, 0, 0.4009], ["Pt", "1c", 0.5, 0.5, 0], ["Pt", "2e", 0, 0.5, 0.5], ["Pt", "2h", 0.5, 0.5, 0.2032], ["Pt", "2h", 0.5, 0.5, 0.401], ["Pt", "4i", 0, 0.5, 0.1047], ["Pt", "4i", 0, 0.5, 0.3022], ["Sn", "1a", 0, 0, 0]], "relaxed_in": "r²SCAN", "before_relaxation": {"source": "a guess, made by putting other elements into another crystal's structure, and relaxing or resizing it with learned potentials", "space_group": "P4/mmm", "cell": {"a": 3.946, "c": 19.748}, "sites": [["Mg", "2g", 0, 0, 0.2034], ["Mg", "2g", 0, 0, 0.4006], ["Pt", "1c", 0.5, 0.5, 0], ["Pt", "2e", 0, 0.5, 0.5], ["Pt", "2h", 0.5, 0.5, 0.2025], ["Pt", "2h", 0.5, 0.5, 0.4008], ["Pt", "4i", 0, 0.5, 0.1032], ["Pt", "4i", 0, 0.5, 0.3017], ["Sn", "1a", 0, 0, 0]]}}, "notes_on_the_results": {"notes": ["The relaxed crystal is itself among the listed phases, one built by analogy with a form of Pt₁₅Zn₄Sn.", "No lower state came from starting with parallel or opposed spins."]}, "run_times": {"relaxation_and_ground_state": ["The learned potential PET-MAD, first guess at the structure, which DFT may not use (20 atoms): 11 s on 4 vCPUs (Intel Xeon).", "Our DFT code, r²SCAN single point, 20 runs (20 atoms): from 21 s (100 k-points, light settings) to 60 s (100 k-points, spin-polarised, light settings) on 4 vCPUs (Intel Xeon), summing to 14 min.", "Our DFT code, r²SCAN single point, 4 runs (20 atoms): from 26 s (100 k-points, spin-polarised, light settings) to 57 s (864 k-points) on 16 vCPUs (Intel Xeon), summing to 3.1 min.", "Our DFT code, r²SCAN relaxation, 2 runs (20 atoms): 16 s (128 k-points, 5 steps) and 2.1 min (864 k-points, 4 steps) on 16 vCPUs (Intel Xeon).", "Our DFT code, r²SCAN single point with band energies (20 atoms, 144 k-points, bands at 96 k-points): 39 s on 16 vCPUs (Intel Xeon).", "Our DFT code, r²SCAN single point with density of states (20 atoms, 98 k-points, 784-point k-mesh for the density of states): 16 s on 16 vCPUs (AMD EPYC).", "Our DFT code, r²SCAN+SOC single point with density of states (20 atoms, 98 k-points, 784-point k-mesh for the density of states): 79 s on 16 vCPUs (Intel Xeon).", "Together these used 3.0 vCPU-hours."]}}